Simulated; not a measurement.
{"formula": "Sr2Fe2O5", "space_group": "Pbam", "property": "band gap and magnetic moments under pressure", "method": {"name": "r²SCAN+U (U = 2.5 eV on Fe), from cells of slightly less and more volume with the shape and atoms relaxed, at 0 K", "program": "dft", "known_error": "In our tests of r²SCAN on nine mostly stiff crystals without moments, the gap's dE/d ln V was on average 1.0 eV from the measured one and its dE/dP 7 meV per GPa, though a soft crystal's error per GPa can be many times that, and those tests say nothing of a magnet's slopes."}, "notes": ["The remaining notes are on the crystal's structure and ground state.", "In our tests on oxides, the gap in r²SCAN with a U missed measured ones by 0.5 eV on average, and was about as often too wide as too narrow.", "r²SCAN+U can choose the wrong magnetic order, or give one to a crystal that really has none."], "caution": "Some of these results are doubtful; see the notes after them.", "structure": {"cell": {"a": 5.613, "b": 11.023, "c": 3.774}, "sites": [["Sr", "4g", 0.2212, 0.1281, 0], ["Fe", "4h", 0.25, 0.8697, 0.5], ["O", "2b", 0, 0, 0.5], ["O", "4g", 0.1891, 0.4018, 0], ["O", "4h", 0.0397, 0.7363, 0.5]], "relaxed_in": "r²SCAN+U (U = 2.5 eV on Fe)", "starting_structure": "a guess, made by putting other elements into another crystal's structure, and relaxing or resizing it with learned potentials"}, "values": {"gap_slope_with_pressure_meV_per_GPa": -8.2, "gap_slope_with_log_volume_eV": 1.0, "least_direct_gap_slope_with_log_volume_eV": 0.85, "log_moment_slope_with_log_volume": 0.16, "hydrostatic_bulk_modulus_GPa": 122}, "ground_state": {"method": "r²SCAN+U", "program": "dft", "energy_above_hull_meV_per_atom": 9, "band_gap_eV": 2.75, "magnetic_order": "antiferromagnetic"}, "notes_on_the_results": {"notes": ["With 2% less and more volume (steps of 0.02 in ln V), and the shape and atoms relaxed, in the same magnetic order, the pressure changes by +2.53 and −2.36 GPa, which is a bulk modulus of 122 GPa. Each 1% of volume changes a by 0.39%, b by 0.42% and c by 0.19%.", "The r²SCAN+U gap changes by −23 meV when squeezed and by +17 meV when stretched, so dE/d ln V is 1.00 eV and dE/dP is −8.2 meV per GPa.", "The least direct gap changes by −20 meV when squeezed and by +14 meV when stretched, so its dE/d ln V is 0.85 eV and its dE/dP is −7.0 meV per GPa.", "The integral of the spin density's size, which is 0.96 μB per atom, changes by −0.32% when squeezed and by +0.31% when stretched, so d ln m/d ln V is 0.16.", "A slope of under 1 eV in the volume is within the method's error, so even its sign is unsure.", "The remaining notes are on the crystal's structure and ground state.", "The crystal lies 9 meV per atom above another structure of this formula, one from the Materials Project in space group Pbcm."]}, "run_times": {"this_property": ["r²SCAN+U relaxation in a fixed cell, 8 runs (36 atoms, 90 k-points, spin-polarised): from 39 s (1 step) to 86 s (5 steps) on 16 vCPUs (Intel Xeon), summing to 8.2 min.", "r²SCAN+U single point with band energies, 3 runs (36 atoms, 90 k-points, spin-polarised): from 84 s (bands at 56 k-points) to 2.1 min (bands at 57 k-points) on 16 vCPUs (Intel Xeon), summing to 5.0 min.", "Together these used 3.5 vCPU-hours."]}}